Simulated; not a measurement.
{"formula": "SrSnSe2", "space_group": "P2_1/c", "property": "spin–orbit splittings at the band edges", "method": {"name": "r²SCAN with spin–orbit coupling", "program": "dft", "known_error": "In our tests on 11 semiconductors with no atom heavier than tellurium, r²SCAN's split-off energies were typically 5% under the measured ones (in Carrier and Wei, arXiv:cond-mat/0403409), while its gaps are usually too narrow, and its spin splittings have had only one test against measurement (Sakano et al., arXiv:1205.3005)."}, "notes": ["The bands, and so the gap, were made self-consistent with spin–orbit coupling, with no atom moved.", "The crystal has an inversion, which with time reversal keeps every level twofold, so no band's spins are split.", "Coordinates of k are in the reciprocal axes of the conventional cell.", "The remaining notes are on the crystal's structure and ground state.", "The gap in r²SCAN+rVV10 is typically 20 to 30% too narrow, by our tests."], "values": {"r²SCAN_gap_without_the_coupling_eV": 1.31, "r²SCAN_gap_with_the_coupling_eV": 1.25, "valence_top_at": "near k = (0.48, 0, −0.37)", "conduction_bottom_at": "near k = (0.41, 0, 0.41)", "valence_spin_splitting_meV": 0, "valence_spin_splitting_coefficient_α_eV_Å": 0, "conduction_spin_splitting_meV": 0, "conduction_spin_splitting_coefficient_α_eV_Å": 0}, "structure": {"cell": {"a": 6.181, "b": 12.275, "c": 6.206, "beta": 94.65}, "sites": [["Sr", "4e", 0.0344, 0.1242, 0.2638], ["Sn", "4e", 0.4795, 0.63, 0.7103], ["Se", "4e", 0.0774, 0.1235, 0.7674], ["Se", "4e", 0.462, 0.6478, 0.1529]], "relaxed_in": "r²SCAN+rVV10", "starting_structure": "a guess, made by putting other elements into a known structure and scaling its cell"}, "ground_state": {"method": "r²SCAN+rVV10", "program": "dft", "energy_above_hull_meV_per_atom": 9, "magnetic_order": "none"}, "notes_on_the_results": {"notes": ["Without the coupling, neither edge is a threefold level that lies clear of the other bands, so no split-off energy is given."]}, "run_times": {"this_property": ["r²SCAN single point (16 atoms, 18 k-points): 24 s on 4 vCPUs (Intel Xeon).", "r²SCAN single point (16 atoms, 84 k-points): 10 s on 16 vCPUs (AMD EPYC).", "r²SCAN single point with band energies, 3 runs (16 atoms, 18 k-points): from 9 s (bands at 44 k-points) to 12 s (bands at 38 k-points) on 16 vCPUs (AMD EPYC), summing to 31 s.", "r²SCAN single point with band energies (16 atoms, 18 k-points, bands at 11 k-points): 23 s on 4 vCPUs (Intel Xeon).", "r²SCAN+SOC single point with band energies (16 atoms, 18 k-points, with a search for the band edges over many further k-points): 17 s on 16 vCPUs (AMD EPYC).", "Together these used 19 vCPU-minutes."]}}